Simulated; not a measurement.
{"formula": "K6NbAs4", "space_group": "P6_3mc", "property": "relaxed structure and formation energy", "method": {"name": "r²SCAN+rVV10", "program": "dft", "known_error": "On compounds with a large volume per atom in our tests, it missed measured formation enthalpies by 0.06 eV per atom and volumes by 1.7% on average. Its competing phases and elements may have used any of our builds. Put on one zero, their energies agreed within 0.13 meV per atom in nine of ten, but about one magnetic run in fifty ended in another state."}, "notes": ["A learned potential took the relaxation's first steps, and DFT finished it. No distortion of lower symmetry was looked for, except any that an order of spins or orbitals brings, so the crystal may be unstable against one.", "The hull is built from a list of measured and predicted phases of these elements, in the same method. Most of those were relaxed by a learned potential and then loosely by DFT, which in a few left the potential's cell as it was.", "In our tests the cohesive energies of 22 transition metals missed by 0.4 eV per atom on average, and a compound carries its elements' errors in proportion.", "The states at the Fermi level are averaged over about 0.1 eV.", "A label such as K1 counts that element's sites, in the structure's order.", "The formation energy is relative to bcc K, bcc Nb and grey As.", "Our list of phases has no other structure of this formula, so none was compared.", "r²SCAN+rVV10 can give a metal moments that are too large, or that the real one lacks, and can choose the wrong order."], "caution": "Some of these results are doubtful; see the notes after them.", "structure": {"cell": {"a": 10.364, "c": 8.088}, "sites": [["K", "6c", 0.1443, 0.8557, 0], ["K", "6c", 0.4693, 0.5307, 0.3133], ["Nb", "2b", "1/3", "2/3", 0.7021], ["As", "2b", "1/3", "2/3", 0.007], ["As", "6c", 0.201, 0.799, 0.6091]], "relaxed_in": "r²SCAN+rVV10", "before_relaxation": {"source": "a calculated one from the Alexandria database", "space_group": "P6_3mc", "cell": {"a": 10.459, "c": 8.262}, "sites": [["K", "6c", 0.1444, 0.8556, 0], ["K", "6c", 0.4683, 0.5317, 0.3181], ["Nb", "2b", "1/3", "2/3", 0.7074], ["As", "2b", "1/3", "2/3", 0.0091], ["As", "6c", 0.2011, 0.7989, 0.6141]]}}, "values": {"formation_energy_eV_per_atom": -0.616, "energy_above_hull_meV_per_atom": 21, "cohesive_energy_eV_per_atom": 2.85, "band_gap_eV": 0.0, "states_at_fermi_level_per_eV_per_atom": 0.85, "unenhanced_sommerfeld_coefficient_mJ_per_K2_per_mol_of_atoms": 2.0, "density_g_per_cm3": 2.77, "volume_Å3_per_atom": 34.2, "magnetic_order": "ferromagnetic", "kind_of_order_is_decided_in_this_method": false, "net_moment_μB_per_formula_unit": 1.0, "dimensions_of_bonding": 3, "is_polar": true, "nearest_neighbours_Å": {"Nb–As": 2.47, "K–As": 3.32}, "neighbours": {"K1": "4 As (1 at 3.32, 2 at 3.34 and 1 at 3.39 Å) [KAs₄, with angles of 73, 103, 109 and 139°]", "K2": "6 As at 3.40 to 3.87 Å, 1 Nb at 3.66 Å and 2 K at 3.78 Å", "Nb": "4 As (1 at 2.47 and 3 at 2.49 Å) [NbAs₄ tetrahedron]", "As1": "1 Nb at 2.47 Å and 9 K (3 at 3.39, 3 at 3.48 and 3 at 3.87 Å)", "As2": "1 Nb at 2.49 Å and 7 K at 3.32 to 3.54 Å"}, "lowest_mixture_of_other_formulas": [{"formula": "K9Nb2As6", "space_group": "Pc", "share_of_atoms": 0.515, "formation_energy_eV_per_atom": -0.651, "structure_is_from": "the Materials Project"}, {"formula": "K7NbAs4", "space_group": "Pmn2_1", "share_of_atoms": 0.364, "formation_energy_eV_per_atom": -0.633, "structure_is_from": "the Materials Project"}, {"formula": "KAs", "space_group": "P2_12_12_1", "share_of_atoms": 0.121, "formation_energy_eV_per_atom": -0.592, "structure_is_from": "the Materials Project"}], "energy_above_that_mixture_meV_per_atom": 21}, "notes_on_the_results": {"notes": ["A rougher run with slight opposed spins ended close enough in energy to parallel spins that those may not be the lowest, so the kind of order isn't decided.", "The relaxed crystal is itself among the listed phases, one from Alexandria.", "Its Fermi level lies less than 0.1 eV below a gap of about 1.3 eV, with 2 holes between them for every 22 atoms."]}, "run_times": {"relaxation_and_ground_state": ["The learned potential PET-MAD, first guess at the structure, which DFT may not use (22 atoms): 11 s on 4 vCPUs (AMD EPYC).", "r²SCAN+rVV10 single point, 15 runs: from 12 s (22 atoms, 80 k-points, light settings) to 5.1 min (44 atoms, 40 k-points, spin-polarised, light settings) on 16 vCPUs (Intel Xeon), summing to 13 min.", "r²SCAN+rVV10 relaxation, 2 runs (22 atoms, 80 k-points): 48 s (4 steps) and 1.8 min (spin-polarised, 6 steps) on 16 vCPUs (Intel Xeon).", "r²SCAN+rVV10 single point with band energies, 2 runs (22 atoms, 150 k-points, spin-polarised): 1.7 min (bands at 26 k-points) and 2.6 min (bands at 60 k-points) on 16 vCPUs (Intel Xeon).", "Together these used 5.3 vCPU-hours."]}}